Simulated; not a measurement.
{"what": "The least recoil energy that knocks TiF off a surface, as in sputtering and in the ion step of plasma atomic layer etching", "surface": "bare TiN(100), then modified (added F: 4 in the cell, or 5.6 per nm²)", "kick": "It's given to the group TiF, led by its Ti, along the outward normal. All its atoms get the same velocity, whereas a real collision usually hits one. Of a recoil of the Ti alone, only 72% would be the motion of the group as a whole, so its threshold could be quite different.", "series": "Other records change the material, its ending, the modifier, its coverage, the kicked atoms or the angle.", "method": "Born–Oppenheimer molecular dynamics in plane-wave PAW DFT, with r²SCAN in VASP, a cutoff of 400 eV and no dipole correction. It has a shifted 2×2 mesh, Gaussian smearing of 0.2 eV, whose free energy it follows, and the PAW files F, N and Ti_pv.", "search": "The kicked atoms are given one common velocity, and the rest start still, at 0 K. Velocity Verlet moves them on VASP's forces, with no thermostat and a time step that keeps each move under about 0.1 Å. As bonds stretch, the electrons are solved again from spin-polarised starts, and a lower state is taken. A trial near the threshold then goes back to about where that state became the lower. The energy that it still gains is added to the outward motion of the kicked atoms and their ligands. A trial ends once the leading atom has turned back, or has come clear, with whatever it carries, by 2.5 Å more than the covalent radii's sum and at least 4 Å, or by 0.8 Å less once it's over the whole slab and pulled by under 0.2 eV/Å. One that does neither in 1.6 ps or 700 steps, or that nears the slab's next image, counts as not leaving. One that is clear counts as leaving if it has energy to spare. That is its kinetic energy along the normal, less the binding that remains and the numerical drift of the total energy, of which a hot molecule, or one with atoms that weren't kicked, is charged only its rise's share. The binding comes from the slab and the fragment calculated apart, each neutral and as it stands. Kicks are tried until one that takes it off and one that doesn't lie within 6%. That assumes that a stronger kick never does less, which can fail where the atom runs into others or can take them with it. Where that seemed likely, a weaker kick was tried too.", "limits": "This is one site and one direction, and counts only the first flight. What leaves is taken to be neutral, and the electrons stay in their lowest state that was found. Their total spin is free to change, which a real flight may be too quick for, and would then cost more. There are no vibrations, which would spread the threshold, and no spin–orbit coupling, which would lower it for a heavy open-shell atom. It isn't the ion energy at which sputtering begins, since an ion passes on only part of its energy, and that has to be turned outwards.", "check_against_measurements": "Three thresholds in r²SCAN were checked against electron-beam damage. A threshold's largest part is the energy to free an atom, which was checked by 24 elements' cohesive energies, without zero-point or spin–orbit terms. In r²SCAN those are a mean of 0.36 eV (6%) off, and the differences between elements 0.51 eV (25%), of which 94% have the right sign. The three thresholds meet the marks that were set beforehand, and those differences miss theirs, of 20%. Neither check has a surface of this sort, so it's unchecked.", "slab": "Ti₃₂F₄N₃₂, over 71 Å². The slab was cut from the bulk crystal, with 4 atomic layers. The lowest 2 are held at the bulk's places. The modified layer is the lowest, in r²SCAN+rVV10 in our DFT code, of those that learned potentials proposed after 7,416 trial structures. A plasma leaves a layer that is less ordered, and often thicker. Its lattice is r²SCAN+rVV10's, from our DFT code. Its free atoms were relaxed in r²SCAN in VASP, to a largest force of 0.02 eV/Å.", "threshold_in_r²SCAN": {"eV": 8.26, "between_eV": [8.08, 8.524], "found": "where the spare energy vanishes, by interpolation", "the_Ti_leaves_just_above_it_as": "TiF", "ratio_to_the_frozen_removal_energy": 1.01}, "the_kicked_atoms": {"about": "In r²SCAN, before the kick. Bonds are judged by distance, up to 1.25 times the covalent radii's sum, but none is counted between a compound's cations, and only one for an H on a non-metal. Bader's charges scatter by about 0.1 e between like atoms.", "kicked_mass_Da": 66.9, "depth_of_the_Ti_under_the_highest_atom_Å": 1.79, "bonds_to_the_rest_Å": {"Ti–N": [2.13, 2.13, 2.13, 2.13, 2.35]}, "bonds_within_the_group_Å": {"Ti–F": [1.79]}, "Bader_charges_e": {"the_kicked_Ti": 2.03, "the_whole_group": 1.4, "mean_of_the_atoms_that_hold_it": {"N": -1.68}}}, "frozen_removal_energy": {"about": "The energy to take the kicked atoms far away with every atom frozen, theirs and the slab's, as single points on the r²SCAN structure. The slab and the free atoms are each neutral, and each the lowest that a few starting spins led to. The other methods start from r²SCAN's electronic states, and only rVV10 has long-range dispersion. Nothing relaxes, so it's more than a desorption energy.", "eV": {"r²SCAN": 8.2, "r²SCAN+rVV10": 8.55, "PBEsol": 9.12, "RPBE": 7.4}, "the_methods": "agree that it costs energy", "spread_eV": 1.73, "spread_%_of_r²SCAN's": 21.1, "moments_in_r²SCAN_μB": {"free TiF": 3, "the slab that is left": 0.0}}, "trials_in_r²SCAN": [{"kick_eV": 8.08, "outcome": "TiF comes clear, but would fall back", "after_fs": 211, "steps_calculated": 84, "highest_rise_of_the_group's_centre_Å": 3.73, "kinetic_energy_along_the_normal_eV": 0.12, "binding_that_remains_eV": 0.31, "spare_eV": -0.18, "gained_by_changes_of_spin_state_eV": 0.01, "drift_of_the_total_energy_%_of_the_kick": 0.0}, {"kick_eV": 8.524, "outcome": "TiF leaves", "after_fs": 162, "steps_calculated": 67, "highest_rise_of_the_group's_centre_Å": 3.84, "kinetic_energy_along_the_normal_eV": 0.59, "binding_that_remains_eV": 0.35, "spare_eV": 0.25, "gained_by_changes_of_spin_state_eV": 0.01, "drift_of_the_total_energy_%_of_the_kick": -0.2}, {"kick_eV": 11.78, "outcome": "TiF leaves", "after_fs": 91, "steps_calculated": 45, "highest_rise_of_the_group's_centre_Å": 3.8, "kinetic_energy_along_the_normal_eV": 3.87, "binding_that_remains_eV": 0.39, "spare_eV": 3.52, "gained_by_changes_of_spin_state_eV": 0.01, "drift_of_the_total_energy_%_of_the_kick": -0.3}], "the_slowest_flight_that_left": {"about": "In r²SCAN, after the kick of 8.524 eV. The rise, the kinetic energy and the pull are along the normal, for the centre of mass of the kicked atoms with any ligands that hung on them, less any that have broken away. Their moment is that within the PAW spheres, which hold only part of it.", "columns": ["fs", "rise_Å", "kinetic_energy_eV", "the_cell's_potential_energy_eV", "pull_back_eV_per_Å", "moment_μB"], "rows": [[10.35, 0.51, 7.79, 0.7, 2.76, 0.0], [22.22, 1.03, 5.88, 2.41, 4.39, 0.72], [35.8, 1.53, 3.62, 4.58, 3.97, 1.2], [55.11, 2.07, 1.99, 5.61, 2.19, 1.61], [77.56, 2.55, 1.31, 6.94, 0.92, 1.78], [105.63, 3.05, 0.89, 7.17, 0.74, 1.84], [139.31, 3.54, 0.65, 7.42, 0.23, 1.9]], "hardest_pull_eV_per_Å": 4.69, "at_a_rise_of_Å": 1.2, "as_TiF_comes_clear": {"angle_from_the_normal_deg": 5, "kinetic_energy_of_its_sideways_motion_eV": 0.0, "kinetic_energy_of_its_rotation_and_vibration_eV": 0.03, "kinetic_energy_of_the_slab_eV": 0.5, "largest_move_of_an_atom_of_the_slab_Å": 0.34}}, "tests_of_the_method": {"The frozen removal energy in r²SCAN on a shifted 4×4 mesh": {"eV": 8.24, "difference_eV": 0.04, "difference_%": 0.5}}, "structure": {"about": "In Å, with atoms counted from 0.", "cell": [[8.449, 0.0, 0.0], [0.0, 8.449, 0.0], [0.0, 0.0, 22.3]], "symbols": ["Ti", "Ti", "Ti", "Ti", "Ti", "Ti", "Ti", "Ti", "N", "N", "N", "N", "N", "N", "N", "N", "Ti", "Ti", "Ti", "Ti", "Ti", "Ti", "Ti", "Ti", "N", "N", "N", "N", "N", "N", "N", "N", "Ti", "Ti", "Ti", "Ti", "Ti", "Ti", "Ti", "Ti", "N", "N", "N", "N", "N", "N", "N", "N", "Ti", "Ti", "Ti", "Ti", "Ti", "Ti", "Ti", "Ti", "N", "N", "N", "N", "N", "N", "N", "N", "F", "F", "F", "F"], "positions": [[2.112, 4.224, 2.0], [4.224, 6.336, 2.0], [2.112, 0.0, 2.0], [4.224, 2.112, 2.0], [6.336, 4.224, 2.0], [0.0, 6.336, 2.0], [6.336, 0.0, 2.0], [0.0, 2.112, 2.0], [4.224, 4.224, 2.0], [6.336, 6.336, 2.0], [4.224, 0.0, 2.0], [6.336, 2.112, 2.0], [0.0, 4.224, 2.0], [2.112, 6.336, 2.0], [0.0, 0.0, 2.0], [2.112, 2.112, 2.0], [4.224, 4.224, 4.112], [6.336, 6.336, 4.112], [4.224, 0.0, 4.112], [6.336, 2.112, 4.112], [0.0, 4.224, 4.112], [2.112, 6.336, 4.112], [0.0, 0.0, 4.112], [2.112, 2.112, 4.112], [6.336, 4.224, 4.112], [0.0, 6.336, 4.112], [6.336, 0.0, 4.112], [0.0, 2.112, 4.112], [2.112, 4.224, 4.112], [4.224, 6.336, 4.112], [2.112, 0.0, 4.112], [4.224, 2.112, 4.112], [6.336, 4.224, 6.29], [0.0, 6.337, 6.29], [6.336, 0.0, 6.29], [0.0, 2.112, 6.29], [2.112, 4.224, 6.29], [4.224, 6.337, 6.29], [2.112, 0.0, 6.29], [4.224, 2.112, 6.29], [0.0, 4.224, 6.254], [2.112, 6.337, 6.293], [0.0, 0.0, 6.254], [2.112, 2.112, 6.293], [4.224, 4.224, 6.254], [6.336, 6.337, 6.293], [4.224, 0.0, 6.254], [6.336, 2.112, 6.293], [0.0, 4.224, 8.288], [2.112, 6.337, 8.642], [0.0, 0.0, 8.288], [2.112, 2.112, 8.642], [4.224, 4.224, 8.288], [6.337, 6.337, 8.642], [4.224, 0.0, 8.288], [6.336, 2.112, 8.642], [2.112, 4.224, 8.38], [4.224, 6.337, 8.38], [2.112, 0.0, 8.38], [4.224, 2.112, 8.38], [6.336, 4.224, 8.38], [0.0, 6.337, 8.38], [6.336, 0.0, 8.38], [0.0, 2.112, 8.38], [6.336, 6.337, 10.434], [6.336, 2.112, 10.434], [2.112, 6.337, 10.434], [2.112, 2.112, 10.434]], "held_atoms": [0, 1, 2, 3, 4, 5, 6, 7, 8, 9, 10, 11, 12, 13, 14, 15, 16, 17, 18, 19, 20, 21, 22, 23, 24, 25, 26, 27, 28, 29, 30, 31], "kicked_atoms": [49, 66], "direction_of_the_kick": [0, 0, 1], "moves_of_over_0.2_Å_by_the_end_of_the_trial_at_8.524_eV": {"Ti 49": [-0.09, 0.03, 3.82], "Ti 51": [0.0, 0.0, 0.34], "Ti 53": [0.0, 0.0, 0.34], "F 64": [0.01, 0.0, 0.33], "F 66": [0.02, 0.0, 3.88], "F 67": [0.01, 0.0, 0.33]}}, "run_times": ["r²SCAN relaxation in VASP (68 atoms): 1,674 s on 32 vCPUs (AMD EPYC).", "single point in VASP (r²SCAN), 7 runs (66 to 68 atoms): 208 to 752 s each on 32 vCPUs (AMD EPYC, Intel Xeon).", "single points of a free atom or molecule in VASP, in several spin states (r²SCAN), 4 runs (2 atoms): 205 to 366 s each on 16 vCPUs (AMD EPYC, Intel Xeon).", "a leg of a r²SCAN trajectory in VASP, 7 runs (68 atoms): 1,644 to 9,192 s each on 32 vCPUs (AMD EPYC, Intel Xeon).", "single points in VASP (r²SCAN, r²SCAN+rVV10, PBEsol, RPBE), 2 runs (66 to 68 atoms): 297 to 308 s each on 32 vCPUs (AMD EPYC).", "single points of a free atom or molecule in VASP, in several spin states (r²SCAN, r²SCAN+rVV10, PBEsol, RPBE) (2 atoms): 279 s on 16 vCPUs (AMD EPYC).", "r²SCAN single point in VASP, with Bader's charges by critic2 (68 atoms): 201 s on 32 vCPUs (AMD EPYC)."]}